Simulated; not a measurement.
{"formula": "Sc6Zr2O", "space_group": "C2/m", "property": "surface energy and work function", "of": {"face": "(2 0 1)", "terminations": ["Sc, with 2 Sc at 0.20 Å beneath it as cut", "Zr, with Sc2O at 0.12 Å beneath it as cut"]}, "method": {"name": "r²SCAN on a slab", "program": "dft", "known_error": "In our r²SCAN tests on four faces of Fe and Ni, work functions were 0.25 to 1.0 eV too low, and Fe's mean surface energy matched measurement; other magnets' are untested."}, "notes": ["The slab was started in the crystal's magnetic order, and no other was tried at the face.", "The surface stress is rough: in our test on one face of a metal, it went from 0.8 to 1.9 N/m with the mesh and the thickness.", "The cut breaks 18.4 Sc–Zr (3.08 to 3.51 Å), 15.8 Sc–Sc (2.95 to 3.23 Å) and 2.6 Sc–O (2.33 Å) bonds per nm², for the two new faces together.", "The slab's two sides differ, so its energy and stress are their means, and any pair of numbers is in the order of the terminations.", "The slab is bare and stoichiometric. A learned potential (PET-OMat) chose its cut and starting positions, from which r²SCAN relaxed it, with its middle held. A reconstruction may have been missed, and no other thickness was tried."], "caution": "The crystal's structure or ground state is in some doubt; see the notes after the results.", "values": {"mean_surface_energy_J_per_m2": 1.25, "work_function_eV": [3.47, 3.5], "mean_tensile_surface_stress_averaged_over_directions_N_per_m": 0.9, "outer_atoms_move_out_from_slab_middle_A": [{"Sc": -0.3}, {"Zr": -0.34}]}, "structure": {"cell": {"a": 11.775, "b": 3.207, "c": 10.168, "beta": 90.94}, "sites": [["Sc", "4i", 0.1676, 0, 0.1257], ["Sc", "4i", 0.4378, 0, 0.6221], ["Sc", "4i", 0.4341, 0, 0.1256], ["Zr", "4i", 0.1765, 0, 0.6227], ["O", "2a", 0, 0, 0]], "relaxed_in": "r²SCAN", "starting_structure": "a calculated one from the Alexandria database", "slab": {"atoms": 36, "thickness_A": 20.2, "surface_cell": {"a": 3.21, "b": 11.94, "gamma": 82.3}}}, "ground_state": {"method": "r²SCAN", "program": "dft", "energy_above_hull_meV_per_atom": 59, "magnetic_order": "antiferromagnetic"}, "notes_on_the_results": {"notes": ["The remaining notes are on the crystal's structure and ground state.", "DFT often gives a metal weak moments that the real one lacks, so this one's may not be real."]}, "run_times": {"this_property": ["The learned potential PET-OMat, first guess at the structure, which DFT may not use (18 atoms): 8 s on 4 vCPUs (Intel Xeon).", "The learned potential PET-OMat, screening and relaxations of candidate slabs, 4 runs: from 78 s (at most 131 atoms, 1 face) to 3.9 min (at most 96 atoms, 13 faces) on 16 vCPUs, summing to 9.2 min.", "r²SCAN relaxation in a fixed cell, 4 runs (spin-polarised, cell with vacuum): from 1.9 min (36 atoms, 24 k-points, 5 steps) to 27 min (72 atoms, 24 k-points, 13 steps) on 16 vCPUs (AMD EPYC), summing to 42 min.", "r²SCAN single point, 8 runs (spin-polarised): from 2.8 min (18 atoms, 595 k-points) to 16 min (72 atoms, 45 k-points, cell with vacuum) on 16 vCPUs, summing to 45 min.", "Together these used 26 vCPU-hours.", "These runs were for 4 cuts of its faces together."]}}